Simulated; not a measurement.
{"formula": "SrPt2As2", "space_group": "P4/nmm", "property": "band gap", "method": {"name": "HSE06, without phonons or spin–orbit coupling", "program": "dft", "known_error": "In our tests HSE06 closed several narrow gaps, of up to 0.3 eV, and an optical one of 0.75 eV. A zero can also be false where the real crystal has a lower symmetry."}, "notes": ["The remaining notes are on the crystal's structure and ground state.", "A real form can lie above another if it is made at high pressure or temperature. DFT can also misrank two forms, as r²SCAN puts rutile above anatase, and hcp Co above bcc."], "caution": "The crystal's structure or ground state is in some doubt; see the notes after the results.", "values": {"band_gap_eV": 0.0, "band_gap_with_spin_orbit_eV": null}, "measured": ["Measured: band gap 0 eV (CaBe2Ge2 type, a metal, no gap)."], "structure": {"origin_choice": 2, "cell": {"a": 4.509, "c": 9.853}, "sites": [["Sr", "2c", 0.25, 0.25, 0.2517], ["Pt", "2a", 0.75, 0.25, 0], ["Pt", "2c", 0.25, 0.25, 0.6174], ["As", "2b", 0.75, 0.25, 0.5], ["As", "2c", 0.25, 0.25, 0.8723]], "relaxed_in": "r²SCAN", "starting_structure": "a calculated one from the Materials Project"}, "ground_state": {"method": "r²SCAN", "program": "dft", "energy_above_hull_meV_per_atom": 81, "band_gap_eV": 0.0, "band_gap_with_spin_orbit_eV": 0.0, "magnetic_order": "none"}, "notes_on_the_results": {"notes": ["HSE06 with spin–orbit coupling wasn't run, since so plain a metal would have no gap with it either.", "The remaining notes are on the crystal's structure and ground state.", "Another structure of this formula, one from the Materials Project in space group P2_1/c, lies 15 meV per atom below the crystal."]}, "run_times": {"this_property": ["HSE06 single point with band energies (10 atoms, 72 k-points, bands at 5 k-points): 92 s on 16 vCPUs (AMD EPYC)."]}}